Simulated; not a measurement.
{"formula": "Ba2Mg5Ag5", "space_group": "Pmmm", "property": "Bader charges", "method": {"name": "r²SCAN, with Bader's analysis of the density", "program": "our DFT code", "known_error": "In our tests on over 100 crystals, our DFT code's and VASP's mean charges of an element differed by 0.01 e in the median, and by about 0.3 e at most, in perchlorates, where our DFT code's match a calculation with all the electrons."}, "notes": ["Sites are numbered by element in the order of the structure's list, and are given only where an element's atoms differ by 0.05 e or more.", "A Bader charge is not an oxidation state: in a salt it's usually smaller, and in an alloy it also counts how the atoms share the space.", "Our own script averages the atoms' charges, and gives any maximum of the density on a bond between two like atoms of a non-metal or metalloid to those atoms."], "caution": "Some of these results are doubtful; see the notes after them.", "values": {"mean_charges_e": null}, "structure": {"cell": {"a": 4.591, "b": 6.166, "c": 10.558}, "sites": [["Ba", "1a", 0, 0, 0], ["Ba", "1g", 0, 0.5, 0.5], ["Mg", "1d", 0.5, 0, 0.5], ["Mg", "4v", 0.5, 0.2526, 0.2418], ["Ag", "1f", 0.5, 0.5, 0], ["Ag", "2q", 0, 0, 0.3307], ["Ag", "2r", 0, 0.5, 0.1639]], "relaxed_in": "r²SCAN", "starting_structure": "a calculated one from the Alexandria database"}, "ground_state": {"method": "r²SCAN", "program": "our DFT code", "energy_above_hull_meV_per_atom": 32, "magnetic_order": "ferromagnetic", "kind_of_order_is_decided_in_this_method": false}, "notes_on_the_results": {"notes": ["A run for this analysis departs from the ground state's: a moment differs by 0.79 μB. So one of the two isn't converged, or they are in different states. For that reason its figures, which follow, don't count as the crystal's values.", "Bader charges, in e, as each element's mean: Ba +1.13, Mg +1.11 and Ag −1.56.", "Where an element's atoms differ, their charges by site are: Mg1 +1.02, Mg2 +1.13, Ag1 −1.00, Ag2 −2.13 and Ag3 −1.28.", "The atoms' regions have mean volumes, in Å³, of: Ba 29.8, Mg 12.6 and Ag 35.3.", "The remaining notes are on the crystal's structure and ground state.", "The magnetic order is undecided, since no order with opposed spins was tried. DFT often gives a metal weak moments that the real one lacks, so this one's may not be real."]}, "run_times": {"this_property": ["Our DFT code, r²SCAN single point with Bader charges, 2 runs (12 atoms, 288 k-points, spin-polarised): 69 to 92 s each on 16 vCPUs (AMD EPYC)."]}}